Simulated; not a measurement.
{"property": "core-level binding energies and their shifts (XPS)", "surface": "bare Si₀.₅Ge₀.₅(100), with buckled dimers (p(2×2))", "species": "AlCl3 (aluminium trichloride), adsorbed whole. Its Al is bonded to 1 Ge of the surface; 1 of its Cl is bonded to 1 Si of the surface.", "structure_from": "r²SCAN+rVV10 in our DFT code relaxed it, after a search with a learned potential. It's the lowest structure found in which the adsorbate stays whole, and its reactions, which may lead lower, weren't searched for. In that functional it lies at -2.03 eV from the clean slab and the free adsorbate.", "series": ["Core levels after adsorption of the methylaluminium chlorides on bare Si₀.₅Ge₀.₅(100), with buckled dimers (p(2×2)), changing the number of Cl", "Core levels after adsorption of compounds of Al on bare Si₀.₅Ge₀.₅(100), with buckled dimers (p(2×2)), changing the ligands", "Core levels after adsorption of AlCl3 on the bare (100) faces of group IV, changing the crystal", "Core levels after adsorption of AlCl3 on Si₀.₅Ge₀.₅(100), changing how the surface is ended"], "slab": "The slab was cut from the bulk crystal, with 7 atomic layers and an H-capped back. The lowest 2 layers and their H are held. Here its cell has 28 Si, 28 Ge, 16 H, Al and 3 Cl in all, on 1.22 nm², which makes 0.82 of the added species per nm². The alloy is one random arrangement, with each layer half Ge and every dimer Si–Ge, whereas Ge gathers at a real face.", "definition": "A binding energy is the energy that takes one electron out of that atom's core shell, with the other electrons relaxed and the nuclei held, as in the main line of an X-ray photoelectron spectrum (XPS). It counts from the clean face's vacuum level, with the substrate's own lines held where they are on the clean face, as spectra are aligned in practice. A measured spectrum counts from the sample's Fermi level, and so lies several eV lower, so it's the distances between the lines here, the substrate's included, that compare with one. A shift is this line less the other, so that a positive one is a higher binding energy. Its initial-state part is the change in the depth of the shell's Kohn–Sham level without a hole, and its final-state part is the rest, which is negative where the hole is better screened. Satellites, multiplets and vibrations are left out.", "method": "Plane-wave PAW DFT in VASP 6.6.1, in r²SCAN, HSE06 and PBEsol, all on that one structure, with a cutoff of 450 eV, real-space projectors, Gaussian smearing of 0.05 eV, a shifted 2×2 mesh, and the Coulomb kernel cut off across the vacuum. The PAW files are Si_GW, Ge_d, H, Al_GW and Cl_GW. Each energy is the difference of two self-consistent total energies, with and without the hole (ΔSCF). The hole is spherical and has no spin, and the rest of the core is frozen. The runs have no spin. The electron leaves the slab. Our own classical correction turns the thin slab, with a hole in every cell, into a thick solid with one hole. It treats the hole as a charge in a layered dielectric (after Komsa and Pasquarello, Phys. Rev. Lett. 110, 095505, 2013), whose permittivity is the slab's own answer to a field in r²SCAN. With a hole the bands' fillings are held, with few or no empty bands, so VASP's warnings of too few bands and of their order are expected. The energy is minimised until a step gains under 3 meV, or for at most 16 steps (twice, if those still gain over 30), in PBEsol from the ground state's orbitals, and then in each other functional from the last one's. That aims at the state which grows out of the ground state, though where the hole pulls an empty level down, electrons can drift into it. Ge's 3d shell is in the valence, so a hole in its 3p shell stands in for one in 3d. HSE06 took one point of that mesh, plus r²SCAN's change from there to the whole mesh. Charges are Bader's, from critic2, and count the hole's own. They're only a rough guide to a shift, since a hole makes its atom's basin swell, and the border between two atoms of one element moves easily. So a species' gain of Bader electrons overstates what the hole draws from the slab, most of all where its atom is bonded to the surface. A bond here is a distance within about 0.4 Å of the sum of two covalent radii.", "scale": "The calculation gives only differences, so each functional is made to match one measured line of each element, which no shift depends on: Al 2p3/2 at 72.7 eV from the Fermi level in aluminium (as given by Preobrajenski et al., 2021), with HSE06 made to match r²SCAN on AlCl3 gas instead; Cl 2p3/2 at 207.39 eV in HCl gas (as given by Beach, 1985); Si 2p3/2 at 107.1 eV in SiH4 gas (our estimate from the 107.3 eV that Ozaki et al., 2016 give for Si 2p, which we take for the doublet's centre); Ge 3d5/2 at 36.85 eV in GeH4 gas (our estimate from the unresolved doublet's 36.9 eV in Perry and Jolly, 1973, on a later calibration). ", "known_errors": "Our lab check was on bare and ended faces of Si, Ge, diamond and SiC, small organic molecules on Si and Ge, and bare III–V faces. r²SCAN missed 31 measured shifts between two lines of one element in one sample by 0.12 eV on average, or 25% of their mean size (HSE06 by 0.12 eV and PBEsol by 0.14 eV), and by 0.6 at most, and had the right sign in 24 of the 25 of 0.2 eV or more. It missed 6 distances between lines of unlike elements by 0.17 eV on average, or 0.06% (HSE06 by 0.16 eV and PBEsol by 0.24 eV), and by 0.3 at most. In a change of those from one species or surface to another it missed by 0.23 eV, or 25% of the changes' mean size. That met our own marks. It had no case like this one, with such a species on this sort of substrate, so these values' errors may be larger. The scale of Al is set in a metallic crystal, and carries over to other materials less well. On such scales r²SCAN's binding energies of gases were off from measurements by -0.1 to +0.1 eV for Sn, -1.2 to -0.3 eV for Ti, -1.1 to -0.3 eV for Cr, +0.3 to +0.4 eV for Fe and +0.2 to +0.9 eV for Co (at most 0.3%), and no other element was tested. A distance between such a line and another element's has that error too, and shifts between like compounds should be surer. On the molecules by which we chose the PAW files, r²SCAN's shifts differed on average from those of all-electron PySCF, whose whole core relaxes, by 0.15 eV for Al (6%; 6 molecules; 0.09 eV in the final-state part alone), 0.09 eV for Cl (3%; 7 molecules; 0.03 eV in the final-state part alone), 0.18 eV for Si (7%; 6 molecules; 0.11 eV in the final-state part alone) and 0.04 eV for Ge (1%; 5 molecules; 0.10 eV in the final-state part alone). In tests on a few insulators and semiconductors, a line moved by 0.03 eV on average and 0.16 at most with the holes twice as far apart, at the same coverage (21 holes, in PBEsol); by 0.03 eV on average and 0.10 at most with a thicker slab (9 holes, in PBEsol); by 0.01 eV on average and 0.08 at most with a finer k-mesh (15 holes, in PBEsol); by 0.03 eV on average and 0.13 at most with a cutoff of 600 eV and exact projectors (9 holes, in r²SCAN). Between our thin slabs of one compound, the distance of the substrate's own lines from each other varies by up to about 0.4 eV (0.7 in SrTiO₃). No shift of a surface species from a free molecule was checked against measurements, and such a one also has the error of the face's vacuum level. The lines are for this coverage, and include the field of the species in the other cells. In three PBEsol tests outside metals, a quarter of the coverage moved a line by 0.14 to 0.37 eV, or 14 to 27% of the species' change to the vacuum level. A line also depends on its structure: bonds 0.02 Å shorter moved one molecule's Hf 4f by 0.22 eV.", "substrate": {"about": "Its own lines are of a hole on one atom near the clean slab's middle, which is only 4 Å under its outermost atoms, moved by their initial-state shifts to the mean of that element's atoms there.", "binding_energy_eV": {"Si 2p3/2": {"r²SCAN": 104.21, "HSE06": 104.23, "PBEsol": 104.29}, "Ge 3d5/2": {"r²SCAN": 33.92, "HSE06": 33.94, "PBEsol": 33.93}}, "standard_deviation_of_those_atoms'_levels_in_r²SCAN_eV": {"Si": 0.13, "Ge": 0.08}, "electronic_permittivity_in_the_slab's_middle_in_r²SCAN": 13.9, "change_of_the_vacuum_level_from_the_clean_face's_in_r²SCAN_eV": 0.54}, "lines": [{"line": "Al 2p3/2", "atom": "Al1", "which_is": "Al in AlCl3, bonded to 3 Cl, and to Ge of the surface", "atoms_like_it_with_itself": 1, "bond_lengths_ang": {"Cl": [2.09, 2.13, 2.36], "surface Ge": [2.47]}, "height_over_the_clean_face's_outermost_heavy_atom_ang": 1.7, "binding_energy_eV": {"r²SCAN": 79.42, "HSE06": 79.36, "PBEsol": 79.16}, "shifts": [{"from": "free AlCl3's Al bonded to 3 Cl", "eV": {"r²SCAN": -3.22, "HSE06": -3.28, "PBEsol": -3.25}, "initial-state_part_in_r²SCAN_eV": -0.8, "final-state_part_in_r²SCAN_eV": -2.42}], "in_r²SCAN": {"bader_charge_without_and_with_the_hole_e": [2.25, 1.83], "species'_gain_of_bader_electrons_with_the_hole": 0.93, "correction_for_the_hole's_images_already_included_eV": 2.67}}, {"line": "Cl 2p3/2", "atom": "Cl2", "which_is": "Cl in AlCl3, bonded to Al, and to Si of the surface", "atoms_like_it_with_itself": 1, "bond_lengths_ang": {"Al": [2.36], "surface Si": [2.27]}, "height_over_the_clean_face's_outermost_heavy_atom_ang": 1.4, "binding_energy_eV": {"r²SCAN": 204.64, "HSE06": 204.57, "PBEsol": 204.52}, "shifts": [{"from": "free AlCl3's Cl bonded to Al", "eV": {"r²SCAN": -1.79, "HSE06": -1.86, "PBEsol": -1.92}, "initial-state_part_in_r²SCAN_eV": 0.75, "final-state_part_in_r²SCAN_eV": -2.54}], "in_r²SCAN": {"bader_charge_without_and_with_the_hole_e": [-0.79, -0.09], "species'_gain_of_bader_electrons_with_the_hole": 0.27, "correction_for_the_hole's_images_already_included_eV": 2.56}}, {"line": "Cl 2p3/2", "atom": "Cl3", "which_is": "Cl in AlCl3, bonded to Al", "atoms_like_it_with_itself": 2, "bond_lengths_ang": {"Al": [2.09]}, "height_over_the_clean_face's_outermost_heavy_atom_ang": 3.5, "binding_energy_eV": {"r²SCAN": 203.91, "HSE06": 203.85, "PBEsol": 203.86}, "shifts": [{"from": "free AlCl3's Cl bonded to Al", "eV": {"r²SCAN": -2.52, "HSE06": -2.58, "PBEsol": -2.58}, "initial-state_part_in_r²SCAN_eV": -0.91, "final-state_part_in_r²SCAN_eV": -1.61}], "in_r²SCAN": {"bader_charge_without_and_with_the_hole_e": [-0.8, 0.02], "species'_gain_of_bader_electrons_with_the_hole": 0.28, "range_of_the_like_atoms'_initial-state_shifts_from_this_one_eV": [0.0, 0.28], "correction_for_the_hole's_images_already_included_eV": 3.06}}, {"line": "Si 2p3/2", "atom": "Si4", "which_is": "surface Si bonded to Si and 2 Ge, and to Cl of the species", "atoms_like_it_with_itself": 1, "bond_lengths_ang": {"Si": [2.35], "Ge": [2.42, 2.52], "species Cl": [2.27]}, "height_over_the_clean_face's_outermost_heavy_atom_ang": -0.6, "binding_energy_eV": {"r²SCAN": 104.9, "HSE06": 104.97, "PBEsol": 104.93}, "shifts": [{"from": "the substrate's own line", "eV": {"r²SCAN": 0.69, "HSE06": 0.75, "PBEsol": 0.63}, "initial-state_part_in_r²SCAN_eV": 0.59, "final-state_part_in_r²SCAN_eV": 0.1}], "in_r²SCAN": {"bader_charge_without_and_with_the_hole_e": [0.39, -0.34], "correction_for_the_hole's_images_already_included_eV": 2.31}}, {"line": "Ge 3d5/2", "atom": "Ge5", "which_is": "surface Ge bonded to 3 Si, and to Al of the species", "atoms_like_it_with_itself": 1, "bond_lengths_ang": {"Si": [2.41, 2.42, 2.43], "species Al": [2.47]}, "height_over_the_clean_face's_outermost_heavy_atom_ang": -0.4, "binding_energy_eV": {"r²SCAN": 33.82, "HSE06": 33.89, "PBEsol": 33.84}, "shifts": [{"from": "the substrate's own line", "eV": {"r²SCAN": -0.1, "HSE06": -0.04, "PBEsol": -0.09}, "initial-state_part_in_r²SCAN_eV": -0.16, "final-state_part_in_r²SCAN_eV": 0.06}], "in_r²SCAN": {"bader_charge_without_and_with_the_hole_e": [-0.66, -1.16], "correction_for_the_hole's_images_already_included_eV": 2.33}}], "agreement_of_the_functionals": {"shifts_whose_sign_they_agree_on": 4, "shifts_whose_sign_they_disagree_on": 0, "other_shifts_within_0.1_eV_of_zero_in_one_or_more": 1, "their_mean_span": "0.08 eV, or 5% of the shifts' mean size"}, "clean_face's_top_atoms'_binding_energies_in_r²SCAN_eV": ["Ge bonded to Si and 2 Ge, 0.0 Å deep: 33.40", "Si bonded to 3 Ge, 0.9 Å deep: 104.36", "Ge bonded to 2 Si and Ge, 0.0 Å deep: 33.38", "Ge bonded to 3 Si, 0.1 Å deep: 33.32", "Si bonded to Si and 2 Ge, 0.9 Å deep: 104.31", "Si bonded to 2 Si and Ge, 0.9 Å deep: 104.28", "Ge bonded to Si and 3 Ge, 1.5 Å deep: 33.81", "Si bonded to Si and 3 Ge, 1.6 Å deep: 104.17"], "structure": {"about": "In Å, with z along the outward normal. The atoms with lines are numbered, and the rest of the species and the slab's nearest atoms follow.", "cell_ang": [[11.067, 0.0, 0.0], [0.0, 11.067, 0.0], [0.0, 0.0, 24.0]], "atoms": ["Al1 0.00 0.00 0.00", "Cl2 -1.54 -1.77 -0.27", "Cl3 0.87 -0.40 1.86", "Si4 -1.16 -2.83 -2.24", "Ge5 1.38 -0.09 -2.05", "Cl -1.24 1.73 -0.14", "Si -0.33 -1.02 -3.49", "Si 2.35 1.76 -3.26", "Ge -3.17 -3.83 -3.14", "Si 3.14 -1.67 -2.56", "Ge 0.58 -4.54 -1.61", "Si 0.94 -2.37 -4.91", "Si -2.46 -7.16 -2.53", "Ge -1.85 -5.09 -4.78"]}, "run_times": ["the ground state of a slab in VASP, in PBEsol and then r²SCAN, with its answer to a field (76 atoms): 1,025 s on 16 vCPUs (AMD EPYC).", "the ground state of a slab in VASP, in PBEsol and then r²SCAN and then HSE06 (76 atoms): 1,817 s on 16 vCPUs (AMD EPYC).", "a core hole of a slab in VASP, in PBEsol and then r²SCAN, 5 runs (76 atoms): 299 to 579 s each on 16 vCPUs (AMD EPYC, Intel Xeon).", "a core hole of a slab in VASP, in PBEsol and then r²SCAN and then HSE06, 5 runs (76 atoms): 711 to 1,154 s each on 16 vCPUs (AMD EPYC, Intel Xeon)."]}